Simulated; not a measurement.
{"formula": "MgScVS4", "space_group": "Imma", "property": "orbital make-up of the electronic states", "method": {"name": "r²SCAN, with Löwdin's projections of the states", "program": "our DFT code", "known_error": "In our tests on 61 crystals, our DFT code and VASP agreed within 0.05 eV on a centre and 1 point on a share nine times in ten, but another choice of orbitals often changes a share by 10 to 60% of itself, and typically moves a centre by 0.1 eV, or by 0.3 for an early metal's d and 0.7 for a metal's p."}, "notes": ["Our DFT code projects the states on free atoms' orbitals, made orthogonal by Löwdin's method, and our own script averages over energy, so counts and shares are approximate.", "A shell's centre is the mean energy of the middle 80% of its filled states, over all its element's atoms, and its marks are the means around their 10% and 90% points. Its count includes its share of the bonds, so a formally empty shell has one too.", "Energies are from the valence-band top, and states are counted down to −17 eV. A shell may have gaps between its marks, so its centre is a mean and needn't be a level. Weight in a distant band can pull a mark far out, and the centre too.", "The shares of the highest filled and the lowest empty state are means over any states that are degenerate with them. Those within 0.3 eV can differ, since a flatter band nearby can outweigh that state.", "The rest of the states lies in shells that aren't named, such as most elements' outer s, or in no orbital, as between the atoms. Most metals' empty p shells aren't projected on, so their neighbours' counts and shares take in part of that weight.", "The d shell of Sc is wide enough to take in part of the neighbours' states, so its weight in the filled states can be too high.", "The remaining notes are on the crystal's structure and ground state.", "r²SCAN can choose the wrong magnetic order, or give one to a crystal that really has none."], "caution": "The crystal's structure or ground state is in some doubt; see the notes after the results.", "structure": {"cell": {"a": 7.425, "b": 7.45, "c": 10.346}, "sites": [["Mg", "4e", 0, 0.25, 0.6261], ["Sc", "4a", 0, 0, 0], ["V", "4c", 0.25, 0.25, 0.25], ["S", "8h", 0, 0.0276, 0.2478], ["S", "8i", 0.2372, 0.25, 0.0132]], "relaxed_in": "r²SCAN", "starting_structure": "a calculated one from the Alexandria database"}, "values": {"filled_shells": {"Sc 3d": {"electrons_per_atom": 1.6, "centre_eV": null, "lower_mark_eV": null, "upper_mark_eV": -1.6}, "V 3d": {"electrons_per_atom": 3.5, "centre_eV": -1.62, "lower_mark_eV": -4.7, "upper_mark_eV": -0.1}, "S 3p": {"electrons_per_atom": 5.0, "centre_eV": -2.72, "lower_mark_eV": -4.3, "upper_mark_eV": -1.2}}, "shares_within_0.3_eV_of_the_valence_band_top_percent": {"V 3d": 74, "S 3p": 22, "Sc 3d": 2, "the rest": 3}, "shares_within_0.3_eV_of_the_conduction_band_bottom_percent": {"V 3d": 78, "S 3p": 11, "Sc 3d": 7, "the rest": 3}, "shares_of_the_highest_filled_state_percent": {"V 3d": 70, "S 3p": 27, "Sc 3d": 1, "the rest": 2}, "shares_of_the_lowest_empty_state_percent": {"V 3d": 76, "Sc 3d": 14, "S 3p": 6, "the rest": 4}}, "ground_state": {"method": "r²SCAN", "program": "our DFT code", "energy_above_hull_meV_per_atom": 42, "magnetic_order": "antiferromagnetic"}, "notes_on_the_results": {"notes": ["Part of Sc 3d lies far down, among the s bands, which pull its lower mark down to −10.0 eV, and can pull its centre too, which comes out at −3.23 eV, so neither is given as a value.", "The remaining notes are on the crystal's structure and ground state.", "In its magnetic order, a distortion strains the crystal by up to 0.9% and shifts atoms by up to 0.03 Å, which is averaged out in the structure that is given.", "Without a U, the gap in r²SCAN of a compound with moments on an open d shell can be several times too narrow."]}, "run_times": {"this_property": ["Our DFT code, r²SCAN single point with density of states (28 atoms, 48 k-points, 384-point k-mesh for the density of states, spin-polarised): 2.8 min on 16 vCPUs (AMD EPYC)."]}}